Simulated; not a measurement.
{"formula": "BaCaBiBr", "space_group": "R-3m", "property": "Bader charges", "method": {"name": "r²SCAN+rVV10, with Bader's analysis of the density", "program": "our DFT code", "known_error": "In our tests on over 100 crystals, our DFT code's and VASP's mean charges of an element differed by 0.01 e in the median, and by about 0.3 e at most, in perchlorates, where our DFT code's match a calculation with all the electrons."}, "notes": ["A Bader charge is not an oxidation state: in a salt it's usually smaller, and in an alloy it also counts how the atoms share the space.", "Our own script averages the atoms' charges, and gives any maximum of the density on a bond between two like atoms of a non-metal or metalloid to those atoms.", "The values leave out spin–orbit coupling.", "The remaining notes are on the crystal's structure and ground state.", "Without spin–orbit coupling, the gap in r²SCAN+rVV10 of a compound of Pb, Bi or Po can be far wider than the real one, as it is in PbTe and Bi₂Te₃.", "With spin–orbit coupling a gap in r²SCAN+rVV10 is usually too narrow, so it needn't be nearer the real one than the gap without."], "structure": {"cell": {"a": 5.276, "c": 38.902}, "sites": [["Ba", "6c", 0, 0, 0.1084], ["Ca", "6c", 0, 0, 0.3035], ["Bi", "6c", 0, 0, 0.3874], ["Br", "6c", 0, 0, 0.1954]], "relaxed_in": "r²SCAN+rVV10", "starting_structure": "a calculated one from the Alexandria database"}, "values": {"mean_charges_e": {"Ba": 1.45, "Ca": 1.38, "Bi": -2.02, "Br": -0.82}, "mean_basin_volumes_Å3": {"Ba": 29.6, "Ca": 17.6, "Bi": 66.2, "Br": 40.3}}, "ground_state": {"method": "r²SCAN+rVV10", "program": "our DFT code", "energy_above_hull_meV_per_atom": 24, "magnetic_order": "none"}, "run_times": {"this_property": ["Our DFT code, r²SCAN+rVV10 single point with Bader charges (8 atoms, 144 k-points): 21 s on 4 vCPUs (AMD EPYC)."]}}